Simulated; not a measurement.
{"formula": "C10H14MnO9", "space_group": "P-1", "property": "electric field gradients and quadrupole couplings", "method": {"name": "r²SCAN+rVV10", "program": "dft", "known_error": "In our tests on 74 crystals, none a known magnet or with a U, 83 quadrupole couplings lay typically 10% from the measured ones, but small ones can be far off, and in four salts with nearly degenerate d orbitals Fe's Mössbauer splittings were mostly 1.6 to 3 times too large."}, "notes": ["The gradients are for atoms at rest. Vzz is the tensor's principal value of largest size. A coupling is the size of eQVzz/h, for the isotope's tabulated quadrupole moment Q (Stone, IAEA, INDC(NDS)-0833, 2021). A site's number counts its element's sites in the structure's order.", "The gradients are those of the magnetic state, whose order, uneven filling of the orbitals or slight distortion can give a site a gradient or an asymmetry that the structure's symmetry forbids. Where it makes a site's atoms differ, the largest is given. An NQR line leaves out the hyperfine field of that order, which would split it.", "Our tests had no ²H. Where water or a CH₃, NH₃ or NH₄ group turns, a measured coupling is an average, and can be far smaller.", "The remaining notes are on the crystal's structure and ground state.", "Without a U, the gap in r²SCAN+rVV10 of a compound with moments on an open d shell can be several times too narrow.", "r²SCAN+rVV10 can choose the wrong magnetic order, or give one to a crystal that really has none."], "caution": "Some of these results are doubtful; see the notes after them.", "values": {"sites": {"Mn1": {"Vzz_1e21_V_per_m2": 3.74, "asymmetry": 0.79, "Vzz_axis": "at 88° to its shortest bond (to O)", "isotope": "55Mn", "quadrupole_coupling_size_MHz": 29.8, "highest_NQR_line_MHz": 8.17}, "Mn2": {"Vzz_1e21_V_per_m2": -2.58, "asymmetry": 0.45, "Vzz_axis": "at 19° to its shortest bond (to O)", "isotope": "55Mn", "quadrupole_coupling_size_MHz": 20.6, "highest_NQR_line_MHz": 5.95}, "H1": {"Vzz_1e21_V_per_m2": 2.6, "asymmetry": 0.07, "isotope": "2H", "quadrupole_coupling_size_MHz": 0.18, "highest_NQR_line_MHz": 0.138}, "H2": {"Vzz_1e21_V_per_m2": 3.75, "asymmetry": 0.06, "isotope": "2H", "quadrupole_coupling_size_MHz": 0.259, "highest_NQR_line_MHz": 0.199}, "H3": {"Vzz_1e21_V_per_m2": 2.83, "asymmetry": 0.09, "isotope": "2H", "quadrupole_coupling_size_MHz": 0.196, "highest_NQR_line_MHz": 0.151}, "H4": {"Vzz_1e21_V_per_m2": 3.4, "asymmetry": 0.11, "isotope": "2H", "quadrupole_coupling_size_MHz": 0.235, "highest_NQR_line_MHz": 0.183}, "H5": {"Vzz_1e21_V_per_m2": 2.96, "asymmetry": 0.06, "isotope": "2H", "quadrupole_coupling_size_MHz": 0.205, "highest_NQR_line_MHz": 0.157}, "H6": {"Vzz_1e21_V_per_m2": 3.02, "asymmetry": 0.12, "isotope": "2H", "quadrupole_coupling_size_MHz": 0.209, "highest_NQR_line_MHz": 0.163}, "H7": {"Vzz_1e21_V_per_m2": 2.58, "asymmetry": 0.08, "isotope": "2H", "quadrupole_coupling_size_MHz": 0.178, "highest_NQR_line_MHz": 0.137}, "H8": {"Vzz_1e21_V_per_m2": 2.63, "asymmetry": 0.07, "isotope": "2H", "quadrupole_coupling_size_MHz": 0.182, "highest_NQR_line_MHz": 0.139}, "H9": {"Vzz_1e21_V_per_m2": 3.66, "asymmetry": 0.13, "isotope": "2H", "quadrupole_coupling_size_MHz": 0.253, "highest_NQR_line_MHz": 0.198}, "H10": {"Vzz_1e21_V_per_m2": 3.08, "asymmetry": 0.1, "isotope": "2H", "quadrupole_coupling_size_MHz": 0.213, "highest_NQR_line_MHz": 0.165}, "H11": {"Vzz_1e21_V_per_m2": 2.61, "asymmetry": 0.08, "isotope": "2H", "quadrupole_coupling_size_MHz": 0.18, "highest_NQR_line_MHz": 0.139}, "H12": {"Vzz_1e21_V_per_m2": 3.59, "asymmetry": 0.11, "isotope": "2H", "quadrupole_coupling_size_MHz": 0.248, "highest_NQR_line_MHz": 0.192}, "H13": {"Vzz_1e21_V_per_m2": 3.49, "asymmetry": 0.13, "isotope": "2H", "quadrupole_coupling_size_MHz": 0.241, "highest_NQR_line_MHz": 0.189}, "H14": {"Vzz_1e21_V_per_m2": 2.85, "asymmetry": 0.09, "isotope": "2H", "quadrupole_coupling_size_MHz": 0.197, "highest_NQR_line_MHz": 0.152}, "C1": {"Vzz_1e21_V_per_m2": 4.14, "asymmetry": 0.13}, "C2": {"Vzz_1e21_V_per_m2": 1.6, "asymmetry": 0.37}, "C3": {"Vzz_1e21_V_per_m2": 3.88, "asymmetry": 0.35}, "C4": {"Vzz_1e21_V_per_m2": -3.56, "asymmetry": 0.16}, "C5": {"Vzz_1e21_V_per_m2": 2.94, "asymmetry": 0.2}, "C6": {"Vzz_1e21_V_per_m2": 0.89, "asymmetry": 0.13}, "C7": {"Vzz_1e21_V_per_m2": 4.12, "asymmetry": 0.16}, "C8": {"Vzz_1e21_V_per_m2": -3.63, "asymmetry": 0.17}, "C9": {"Vzz_1e21_V_per_m2": 4.0, "asymmetry": 0.38}, "C10": {"Vzz_1e21_V_per_m2": 1.56, "asymmetry": 0.36}, "O1": {"Vzz_1e21_V_per_m2": 17.5, "asymmetry": 0.74, "isotope": "17O", "quadrupole_coupling_size_MHz": 10.8, "highest_NQR_line_MHz": 2.99}, "O2": {"Vzz_1e21_V_per_m2": -11.5, "asymmetry": 0.77, "isotope": "17O", "quadrupole_coupling_size_MHz": 7.13, "highest_NQR_line_MHz": 1.96}, "O3": {"Vzz_1e21_V_per_m2": -12.0, "asymmetry": 0.93, "isotope": "17O", "quadrupole_coupling_size_MHz": 7.44, "highest_NQR_line_MHz": 1.99}, "O4": {"Vzz_1e21_V_per_m2": -14.1, "asymmetry": 0.73, "isotope": "17O", "quadrupole_coupling_size_MHz": 8.72, "highest_NQR_line_MHz": 2.41}, "O5": {"Vzz_1e21_V_per_m2": -13.0, "asymmetry": 0.79, "isotope": "17O", "quadrupole_coupling_size_MHz": 8.06, "highest_NQR_line_MHz": 2.21}, "O6": {"Vzz_1e21_V_per_m2": -12.3, "asymmetry": 0.67, "isotope": "17O", "quadrupole_coupling_size_MHz": 7.63, "highest_NQR_line_MHz": 2.13}, "O7": {"Vzz_1e21_V_per_m2": -13.0, "asymmetry": 0.61, "isotope": "17O", "quadrupole_coupling_size_MHz": 8.06, "highest_NQR_line_MHz": 2.28}, "O8": {"Vzz_1e21_V_per_m2": 17.8, "asymmetry": 0.67, "isotope": "17O", "quadrupole_coupling_size_MHz": 11.0, "highest_NQR_line_MHz": 3.09}, "O9": {"Vzz_1e21_V_per_m2": -12.1, "asymmetry": 0.67, "isotope": "17O", "quadrupole_coupling_size_MHz": 7.51, "highest_NQR_line_MHz": 2.1}}}, "structure": {"cell": {"a": 4.747, "b": 5.528, "c": 22.382, "alpha": 86.47, "beta": 85.23, "gamma": 86.29}, "sites": [["Mn", "1a", 0, 0, 0], ["Mn", "1f", 0.5, 0, 0.5], ["H", "2i", 0.004, 0.5167, 0.3338], ["H", "2i", 0.0455, 0.3037, 0.5064], ["H", "2i", 0.1093, 0.8924, 0.8489], ["H", "2i", 0.0944, 0.9633, 0.4164], ["H", "2i", 0.1477, 0.2189, 0.7675], ["H", "2i", 0.148, 0.4803, 0.2318], ["H", "2i", 0.1557, 0.6041, 0.1183], ["H", "2i", 0.2323, 0.6225, 0.7099], ["H", "2i", 0.2233, 0.5295, 0.9574], ["H", "2i", 0.2886, 0.3937, 0.4574], ["H", "2i", 0.303, 0.7739, 0.172], ["H", "2i", 0.325, 0.7387, 0.4116], ["H", "2i", 0.432, 0.7335, 0.9611], ["H", "2i", 0.4651, 0.8036, 0.3136], ["C", "2i", 0.1088, 0.648, 0.6706], ["C", "2i", 0.278, 0.885, 0.8132], ["C", "2i", 0.3105, 0.6851, 0.6151], ["C", "2i", 0.2866, 0.1452, 0.2782], ["C", "2i", 0.3018, 0.0654, 0.7676], ["C", "2i", 0.3024, 0.3284, 0.2323], ["C", "2i", 0.3523, 0.6715, 0.1317], ["C", "2i", 0.479, 0.6892, 0.8131], ["C", "2i", 0.4738, 0.8466, 0.0828], ["C", "2i", 0.482, 0.9456, 0.2781], ["O", "2i", 0.0851, 0.1469, 0.3248], ["O", "2i", 0.2428, 0.8501, 0.5764], ["O", "2i", 0.2461, 0.3323, 0.4994], ["O", "2i", 0.253, 0.6726, 0.979], ["O", "2i", 0.2262, 0.8545, 0.4384], ["O", "2i", 0.2753, 0.1984, 0.9384], ["O", "2i", 0.3149, 0.0276, 0.0671], ["O", "2i", 0.4399, 0.5199, 0.8591], ["O", "2i", 0.4694, 0.4533, 0.3884]], "relaxed_in": "r²SCAN+rVV10", "starting_structure": "a measured one from the Crystallography Open Database"}, "ground_state": {"method": "r²SCAN+rVV10", "program": "dft", "energy_above_hull_meV_per_atom": 166, "magnetic_order": "antiferromagnetic"}, "notes_on_the_results": {"notes": ["By Löwdin's projections, Mn1's d orbitals hold 5.21 electrons, and dxy + dx²−y² − (dxz + dyz)/2 − dz² is +0.03, with z along the axis of Vzz; Mn2's d orbitals hold 5.23 electrons, and dxy + dx²−y² − (dxz + dyz)/2 − dz² is −0.02, with z along the axis of Vzz. These counts move charge from anions to cations, so they compare only between sites with like neighbours, and to about 0.03 electron. A positive imbalance makes Vzz more positive, but uneven p orbitals, which aren't counted, often outweigh it.", "Where the asymmetry is near 1, Vzz's sign and axis say little.", "The remaining notes are on the crystal's structure and ground state.", "Its volume ends 7% smaller than in the measured structure from which it began. The calculation leaves out thermal and zero-point expansion."]}, "run_times": {"this_property": ["r²SCAN+rVV10 single point with electric field gradients (136 atoms, 40 k-points, spin-polarised): 8.2 min on 16 vCPUs (AMD EPYC).", "r²SCAN+rVV10 single point (136 atoms, 40 k-points, spin-polarised): 11 min on 16 vCPUs (AMD EPYC).", "Together these used 5.0 vCPU-hours."]}}